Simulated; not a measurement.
{"series": "Interstitial Cl at the dislocations of Si", "what_changes": "the dislocation", "about": "These values are gathered from the members' own records, and the series may have further members that aren't given here. A pair of members is compared in the methods that have both. The methods disagree on it if two put it in opposite orders, each by more than any stated margin, and it's otherwise too close to tell if one is within that margin. Signs are counted likewise. A percentage is null where the mean size is within the margin. Agreement between methods doesn't show that they're right.", "quantities": [{"quantity": "the binding energy at the best place found, with the Fermi level at mid-gap unless a note says otherwise, in eV (positive for attraction)", "methods_and_checks": ["Plane-wave PAW DFT, on periodic arrays of dislocations 1 to 4 nm apart. r²SCAN relaxed the structures, and the other methods are single points. This kind of calculation missed its small check against measurements. In Si, r²SCAN binds neutral O 44% and neutral B 90% more strongly than measured, and neutral Au 53% more weakly, though measurements average over sites. A weaker check of sites, mostly against images of nitride alloys, passed with 9 of 10: in eight cases in GaN, AlN and diamond (four from one experiment) r²SCAN puts the solute on the observed side of the core, as its size alone would, and in GaN it picks the dislocation that gathers more Al, but not the one that gathers more Mg. Binding energies in other hosts, and the charge levels, are unchecked."], "members": [{"member": "30° Shockley partial", "note": "Its charge is −1 at the core and +1 in the perfect crystal.", "r²SCAN": 2.2, "HSE06": 2.01, "dielectric-dependent r²SCAN hybrid": 2.16}, {"member": "90° Shockley partial (double period)", "note": "Its charge is +1 at the core and +1 in the perfect crystal.", "r²SCAN": 1.77, "HSE06": 1.75, "dielectric-dependent r²SCAN hybrid": 1.81}, {"member": "90° Shockley partial (single period)", "note": "Its charge is +1 at the core and +1 in the perfect crystal. Its record lists doubts.", "r²SCAN": 1.78, "HSE06": 1.76, "dielectric-dependent r²SCAN hybrid": 1.81}, {"member": "Frank partial of interstitial type", "note": "Its charge is +1 at the core and +1 in the perfect crystal.", "r²SCAN": 2.17, "HSE06": 2.16, "dielectric-dependent r²SCAN hybrid": 2.22}, {"member": "Frank partial of vacancy type", "note": "Its charge is +1 at the core and +1 in the perfect crystal.", "r²SCAN": 2.23, "HSE06": 2.21, "dielectric-dependent r²SCAN hybrid": 2.27}, {"member": "perfect 60° dislocation (glide set)", "note": "Its charge is +1 at the core and +1 in the perfect crystal. In r²SCAN the clean cell would itself take up charge at that Fermi level, so the neutral line isn't the true reference there.", "r²SCAN": 2.47, "HSE06": 2.45, "dielectric-dependent r²SCAN hybrid": 2.52}, {"member": "Lomer edge dislocation", "note": "Its charge is +1 at the core and +1 in the perfect crystal. Its record lists doubts.", "r²SCAN": 2.63, "HSE06": 2.59, "dielectric-dependent r²SCAN hybrid": 2.68}, {"member": "perfect screw dislocation (glide set)", "note": "Its charge is +1 at the core and +1 in the perfect crystal.", "r²SCAN": 2.78, "HSE06": 2.73, "dielectric-dependent r²SCAN hybrid": 2.83}], "agreement": {"margin": 0.03, "all methods": {"on_each_member's_sign": {"agree": 8, "disagree": 0}, "on_each_pair's_order": {"agree": 25, "disagree": 0, "too_close_to_tell": 3}}, "HSE06 against r²SCAN": {"on_each_member's_sign": {"agree": 8, "disagree": 0}, "on_each_pair's_order": {"agree": 25, "disagree": 0, "too_close_to_tell": 3}, "mean_difference": -0.0463, "mean_absolute_difference_as_percent_of_the_mean_size": 2.1, "mean_absolute_difference_in_changes_between_members_as_percent_of_their_mean_size": 12.0}, "dielectric-dependent r²SCAN hybrid against r²SCAN": {"on_each_member's_sign": {"agree": 8, "disagree": 0}, "on_each_pair's_order": {"agree": 25, "disagree": 0, "too_close_to_tell": 3}, "mean_difference": 0.0338, "mean_absolute_difference_as_percent_of_the_mean_size": 1.9, "mean_absolute_difference_in_changes_between_members_as_percent_of_their_mean_size": 6.3}}}]}